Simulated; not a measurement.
{"formula": "V12FeGa3", "space_group": "Pmmm", "property": "magnetic ground state among collinear orders", "method": {"name": "r²SCAN", "program": "dft", "known_error": "On metals of V to Ni other than oxides and halides in our tests, it told rightly whether a magnet has a net moment or is an antiferromagnet in 82 of 96, made strong magnets' net moments 14% too large on average, and gave moments to 13 of 22 that have no magnetic order. Its competing phases and elements may have used any of our builds. Put on one zero, their energies agreed within 0.13 meV per atom in nine of ten, but about one magnetic run in fifty ended in another state."}, "notes": ["The moments are spins alone, and a site's is that within a sphere whose radius is about 0.4 of its atom's shortest bond.", "A label such as V1 counts that element's sites, in the structure's order.", "Moments that are too large can reverse the polarisation's sign, as they do in iron.", "r²SCAN puts the magnetic metals Cr, Fe and Co too low in energy beside many of their compounds, so one that has been made can seem unstable, most of all where that element is among its competing phases.", "In our tests r²SCAN made most magnetic metals' net moments too large, a few by over half. A weak moment can be several times too large, and even a large one may not be real."], "caution": "Some of these results are doubtful; see the notes after them.", "structure": {"cell": {"a": 4.703, "b": 4.739, "c": 9.469}, "sites": [["V", "2i", 0.2574, 0, 0], ["V", "2j", 0.2487, 0, 0.5], ["V", "2r", 0, 0.5, 0.1164], ["V", "2r", 0, 0.5, 0.3692], ["V", "4v", 0.5, 0.258, 0.2444], ["Fe", "1f", 0.5, 0.5, 0], ["Ga", "1h", 0.5, 0.5, 0.5], ["Ga", "2q", 0, 0, 0.2495]], "relaxed_in": "r²SCAN", "starting_structure": "a calculated one from the Alexandria database"}, "values": {"magnetic_order": "ferrimagnetic", "kind_of_order_is_decided_in_this_method": true, "net_moment_μB_per_formula_unit": 2.18, "magnetisation_T": 0.12, "site_moments_μB": {"V1": 0.3, "V2": 0.06, "V3": 0.23, "V4": 0.21, "V5": 0.29, "Fe": -1.71}, "spin_polarisation_at_fermi_level_percent": -12, "list_of_orders": [{"order": "parallel spins on Fe with V1 and V5 opposed", "energy_meV_per_magnetic_atom": 0}, {"order": "spins opposed in all of the Fe–Fe pairs at 9.47 Å", "energy_meV_per_magnetic_atom": 6.7}, {"order": "no moments", "energy_meV_per_magnetic_atom": 78}]}, "ground_state": {"method": "r²SCAN", "program": "dft", "energy_above_hull_meV_per_atom": 30}, "notes_on_the_results": {"notes": ["By their coarse meshes of k-points, the list's energies can be several meV off.", "The polarisation is averaged over about 0.1 eV, and is negative since it favours the minority spin.", "This is the lowest state found from 22 collinear starts. The list's distances and energies, per Fe, are from rougher runs with fewer k-points, on the structure relaxed from parallel spins. With the two compared states relaxed and with the full k-points, the best other state whose large spins aren't parallel lies 6.6 meV per Fe higher."]}}